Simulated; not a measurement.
{"material": "amorphous Nb₆₁La₃₉ oxide", "family": "optical oxide films and glasses", "design": {"base": "La", "second": "Nb", "second_percent": 61, "third": null, "third_percent": 0, "fourth": null, "fourth_percent": 0}, "nominal_atomic_percent": {"La": 12.54, "Nb": 19.61, "O": 67.85}, "method": "One cell of this glass, which learned potentials quenched from the melt and DFT then relaxed. One cell's values scatter about the glass's. Springs kept the hot anions from pairing. So fast a quench leaves more disorder than a real glass has, and the composition may really crystallise or unmix. VASP then calculated the cells in r²SCAN+rVV10 at one k-point, without spin. A cell counts as relaxed if no force is over 0.15 eV/Å. A learned potential proposes how the ions follow a strain or a field, and directions in which it slides are pinned. That can leave one cell's modulus a fifth too high. The moduli are Voigt's averages, an upper bound. Neighbours are counted within 1.32 times the cation's usual distance to its three nearest anions, and their means are over the cations. The mean bond length averages each kind of bond's median. The formation energy is from the elements' crystals and molecules, whose runs had their own cutoff and k-meshes, with no correction. The electrons' responses are plain r²SCAN's. The spectrum is of independent electrons on a finer mesh, with the empty bands raised by HSE06's shift. Tauc's line is fitted where α is 30,000 to 200,000 per cm, and no gap is given where it ends well below the cells' lowest transitions. The index is at 633 nm, from ε∞ in a finite field, with that spectrum's dispersion.", "check_against_measurements": {"summary": "Against measurements on dense films and bulk glasses of oxides and oxynitrides, this method's mean error, and its root-mean-square error in a change, were: density 1% low and 5% (45 cases); Young's modulus 18% low and 21% (29 cases); index 1% high and 3% (34 cases); dielectric constant κ 3% low and 37% (76 cases); Tauc gap 13% low and 23% (31 cases, and 1 with no value). Over amorphous materials of all sorts, they were 1% high and 2% for 50 bond lengths, and 1% high and 13% for 53 coordination numbers. No formation energy or thermal conductivity was compared.", "properties": {"density": {"bar": "met", "least_change_taken_as_resolved": "12%"}, "Young's modulus": {"bar": "missed, with an error in a change of 21% (23% among films), against a bar of 11% and 64% for predicting no change", "least_change_taken_as_resolved": "26%"}, "refractive index": {"bar": "missed, with an error in a change of 4.1% among films, against a bar of 3.5% and 19% for predicting no change", "least_change_taken_as_resolved": "7%"}, "dielectric constant κ": {"bar": "missed, with an error in a change of 37% (45% among films), against a bar of 15% and 90% for predicting no change", "least_change_taken_as_resolved": "57%"}, "Tauc gap": {"bar": "missed, with an error in a change of 23%, against a bar of 9% and 39% for predicting no change", "least_change_taken_as_resolved": "26%"}, "mean bond length": {"bar": "missed, with an error in a change of 2.7% among films, against a bar of 2% and 22% for predicting no change", "least_change_taken_as_resolved": "4%"}, "mean coordination number": {"bar": "missed, with an error in a change of 13% (15% among films), against a bar of 10% and 69% for predicting no change", "least_change_taken_as_resolved": "17%"}}}, "known_limit": "In the comparison with measurements, five of nine films with much La or Zr had a calculated κ of 1.6 to 1.8 times the measured one, though two of LaLuO₃ had a third too little. So a rise in κ that comes from adding either may not be real.", "atoms_in_the_cell": {"La": 13, "Nb": 19, "O": 67}, "density_g_per_cm3": 5.387, "youngs_modulus_gpa": 83.547, "mean_coordination": 6.594, "mean_bond_length_angstrom": 2.24, "formation_energy_ev_per_atom": -3.271, "static_dielectric_constant": 22.031, "refractive_index": 2.127, "tauc_gap_ev": 4.456, "bulk_modulus_gpa": 70.872, "shear_modulus_gpa": 32.046, "electronic_dielectric_constant": 4.336, "hse06_gap_between_levels_at_gamma_ev": 4.263, "failures": [], "structure_from_the_learned_potential": {"cubic_cell_side_angstrom": 11.344, "positions_angstrom": {"La": [[10.111, 3.443, 8.006], [9.836, 8.865, 0.13], [5.507, 2.88, 7.076], [3.754, 1.97, 0.146], [7.438, 4.732, 1.569], [4.824, 9.613, 6.568], [8.143, 8.943, 3.849], [2.531, 9.841, 10.729], [5.696, 6.324, 5.114], [10.94, 0.854, 5.132], [2.712, 4.556, 9.1], [8.441, 0.809, 1.646], [1.818, 8.568, 3.32]], "Nb": [[0.16, 6.907, 9.045], [8.21, 3.702, 4.763], [2.134, 6.786, 6.499], [6.008, 9.834, 10.554], [7.41, 1.965, 9.903], [4.923, 7.649, 2.033], [2.202, 1.273, 8.392], [10.652, 6.004, 2.784], [10.557, 0.16, 8.635], [2.202, 5.103, 1.883], [6.776, 5.568, 9.194], [0.393, 0.079, 1.636], [10.987, 8.817, 5.939], [5.666, 2.451, 3.262], [2.671, 4.067, 5.189], [4.752, 10.762, 2.414], [7.563, 0.459, 6.381], [2.959, 0.817, 4.658], [8.284, 8.618, 8.241]], "O": [[0.413, 4.444, 2.489], [6.665, 5.867, 10.959], [7.605, 8.865, 10.177], [1.949, 0.493, 0.671], [2.516, 4.184, 0.334], [9.59, 6.606, 1.4], [3.909, 1.253, 2.623], [1.636, 8.499, 5.678], [6.448, 6.743, 2.627], [6.388, 8.48, 5.361], [9.645, 7.316, 9.17], [2.077, 5.939, 4.729], [0.179, 5.085, 9.367], [0.538, 9.561, 1.559], [9.639, 9.934, 9.097], [1.682, 2.402, 4.963], [3.434, 9.413, 1.794], [4.082, 10.573, 4.302], [9.426, 0.518, 7.015], [5.245, 8.439, 0.187], [10.442, 0.009, 0.32], [6.01, 9.409, 2.604], [10.675, 9.808, 4.416], [4.901, 11.089, 0.43], [3.235, 2.671, 7.591], [6.327, 0.651, 2.833], [8.647, 9.79, 1.798], [2.68, 0.244, 6.402], [9.698, 1.641, 9.447], [7.349, 10.072, 7.553], [9.06, 5.018, 3.538], [7.515, 1.872, 7.947], [5.633, 2.451, 9.858], [9.187, 8.41, 6.529], [1.726, 4.769, 6.818], [4.304, 2.302, 4.84], [7.251, 0.21, 10.586], [11.329, 10.25, 6.979], [8.208, 11.085, 4.795], [6.194, 4.233, 3.861], [3.115, 4.176, 3.237], [0.339, 1.616, 7.571], [5.147, 4.926, 8.631], [4.097, 7.652, 3.692], [4.927, 9.63, 9.136], [4.26, 4.623, 5.931], [0.111, 7.118, 7.095], [5.464, 3.122, 1.558], [10.744, 7.265, 4.144], [3.663, 6.378, 1.389], [5.672, 0.41, 6.6], [1.861, 2.491, 9.746], [2.161, 6.783, 8.519], [1.544, 0.012, 3.64], [8.056, 2.763, 0.132], [3.41, 0.37, 9.486], [0.944, 11.094, 9.309], [0.684, 8.134, 10.359], [7.835, 2.729, 2.971], [7.034, 7.158, 8.113], [9.755, 3.056, 5.625], [10.552, 1.061, 2.78], [3.899, 7.32, 6.577], [1.072, 6.753, 1.985], [7.454, 4.733, 6.111], [8.034, 4.206, 9.046], [7.093, 2.126, 5.326]]}}, "structure_relaxed_by_dft": {"cubic_cell_side_angstrom": 11.269, "positions_angstrom": {"La": [[10.014, 3.437, 7.93], [9.736, 8.791, 0.112], [5.476, 2.865, 7.072], [3.737, 1.946, 0.091], [7.429, 4.74, 1.565], [4.714, 9.585, 6.542], [8.095, 8.868, 3.828], [2.518, 9.711, 10.648], [5.691, 6.328, 5.145], [10.834, 0.824, 5.09], [2.689, 4.545, 9.052], [8.375, 0.818, 1.645], [1.816, 8.541, 3.307]], "Nb": [[0.134, 6.842, 8.985], [8.154, 3.697, 4.734], [2.132, 6.734, 6.456], [5.957, 9.758, 10.455], [7.384, 1.963, 9.836], [4.92, 7.592, 2.038], [2.201, 1.233, 8.274], [10.631, 5.965, 2.768], [10.481, 0.166, 8.638], [2.235, 5.02, 1.914], [6.727, 5.566, 9.155], [0.377, 0.065, 1.584], [10.936, 8.753, 5.897], [5.588, 2.492, 3.241], [2.68, 3.976, 5.244], [4.712, 10.705, 2.39], [7.515, 0.465, 6.34], [2.91, 0.814, 4.59], [8.213, 8.55, 8.138]], "O": [[0.445, 4.378, 2.496], [6.63, 5.9, 10.919], [7.535, 8.77, 10.084], [1.94, 0.462, 0.628], [2.523, 4.132, 0.341], [9.558, 6.571, 1.386], [3.84, 1.258, 2.62], [1.665, 8.464, 5.663], [6.485, 6.756, 2.667], [6.34, 8.502, 5.344], [9.532, 7.227, 9.078], [2.092, 5.867, 4.711], [0.151, 5.021, 9.31], [0.513, 9.473, 1.524], [9.564, 9.841, 9.014], [1.627, 2.343, 4.935], [3.421, 9.323, 1.76], [4.001, 10.462, 4.252], [9.355, 0.493, 7.016], [5.2, 8.386, 0.185], [10.37, 11.269, 0.227], [5.983, 9.368, 2.59], [10.656, 9.733, 4.355], [4.869, 11.027, 0.415], [3.143, 2.691, 7.411], [6.249, 0.678, 2.825], [8.583, 9.739, 1.793], [2.658, 0.206, 6.361], [9.608, 1.664, 9.425], [7.279, 10.042, 7.519], [9.04, 4.99, 3.528], [7.5, 1.888, 7.864], [5.59, 2.422, 9.743], [9.111, 8.341, 6.438], [1.665, 4.744, 6.799], [4.242, 2.3, 4.844], [7.21, 0.204, 10.516], [11.253, 10.175, 6.953], [8.221, 11.063, 4.745], [6.153, 4.258, 3.855], [3.142, 4.093, 3.274], [0.309, 1.593, 7.544], [5.1, 4.901, 8.63], [4.089, 7.603, 3.694], [4.839, 9.505, 9.065], [4.254, 4.623, 5.946], [0.108, 7.054, 7.037], [5.404, 3.139, 1.532], [10.71, 7.214, 4.143], [3.711, 6.281, 1.403], [5.617, 0.433, 6.562], [1.91, 2.457, 9.661], [2.132, 6.765, 8.497], [1.516, 0.007, 3.548], [7.984, 2.768, 0.146], [3.436, 0.356, 9.345], [0.975, 10.999, 9.23], [0.642, 8.076, 10.303], [7.757, 2.743, 2.949], [6.947, 7.108, 7.999], [9.688, 3.0, 5.575], [10.473, 1.07, 2.719], [3.895, 7.267, 6.584], [1.126, 6.685, 1.998], [7.453, 4.735, 6.11], [7.957, 4.174, 9.018], [7.016, 2.132, 5.28]]}}, "run_times": ["melt and quench on the learned potential PET-MAD-S 1.6 (with VASP's single points, to correct its pressure), 6 runs (99 to 100 atoms): 5,587 to 9,796 s each on 4 vCPUs (AMD EPYC, Intel Xeon).", "r²SCAN+rVV10 relaxation in VASP, 6 runs (99 to 100 atoms): 637 to 4,315 s each on 16 vCPUs (AMD EPYC, Intel Xeon).", "r²SCAN response to a field in VASP, 4 runs (99 to 100 atoms): 3,498 to 4,949 s each on 16 vCPUs (AMD EPYC, Intel Xeon).", "r²SCAN+rVV10 force constants in VASP, 4 runs (99 to 100 atoms): 745 to 1,471 s each on 16 vCPUs (AMD EPYC, Intel Xeon).", "r²SCAN+rVV10 elastic constants in VASP, 5 runs (99 to 100 atoms): 1,238 to 2,476 s each on 16 vCPUs (AMD EPYC, Intel Xeon).", "HSE06 levels in VASP, 4 runs (99 to 100 atoms): 353 to 818 s each on 16 vCPUs (AMD EPYC, Intel Xeon).", "r²SCAN optical spectrum in VASP, 4 runs (99 to 100 atoms): 735 to 1,307 s each on 16 vCPUs (AMD EPYC, Intel Xeon).", "r²SCAN response to a field in VASP (again, by damped steps, as the Born charges had missed their sum rule), 2 runs (99 to 100 atoms): 4,819 to 6,274 s each on 16 vCPUs (AMD EPYC).", "r²SCAN+rVV10 elastic constants in VASP, with no result: 1,721 s on 16 vCPUs (AMD EPYC)."]}